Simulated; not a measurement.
{"reaction": "[CuI(H₂O)₃] + I⁻ ⇌ [CuI₂(H₂O)₂]⁻ + H₂O", "what": "Binding of I⁻, to give Cu(I) with 2 × iodide, at a net charge of −1", "ligand": {"name": "iodide", "as_a_neutral_molecule": "HI", "SMILES_without_its_movable_protons,_and_with_its_donors_numbered": "[I-:1]"}, "about": "An equilibrium in water at 25 °C and infinite dilution, of the sort that decides what wet etches, cleans and polishes dissolve and keep in solution. A complex here has one central atom, and is given in its lowest form found, with whatever number of bound waters that has. Ions and ligands are crossed to fill series, so many of these species would really precipitate, polymerise or react further, or form too slowly to be seen, and none of that is considered.", "series": ["Binding of I⁻, to give M(I) with 2 × iodide, at a net charge of −1", "Binding of L, with a charge of −1, to give Cu(I) with 2 × L, at a net charge of −1", "Binding of I⁻, to give Cu(I) with n × iodide, at a net charge of +1 − n"], "method": {"solvent": "There are two models of the water, both inside a continuum. The fuller one gives each solute 12 explicit outer waters, beyond any that are bound to its centre. The other has no outer waters. The continuum has no hydrogen bonds, and hydrates small or highly charged ions too weakly, so without outer waters a reaction that neutralises charge is often too favourable by many powers of ten.", "structures": "The learned potential OrbMol-v2, with a cheap continuum and corrections from DFT, searched the number of bound waters, the donors, the protons' places, the shape and the conformation. The lowest forms were then relaxed in B3LYP-D4 by PySCF, in C-PCM water with SMD's radii, with def2-SVP on H to F, def2-TZVP on heavier atoms (less the main groups' f functions), and diffuse functions on N, chalcogens and halogens. They were ranked by their free energy in ωB97M-V, the main method, less 8 kJ/mol for each bound water, which is our estimate of its gain from outer waters. The lowest was given outer waters, as were any close second and any likely form with one or two more bound waters, which may last only among outer ones. The lowest of those was then taken, by that method and the potential's vibrations, or by DFT's own where those were in doubt. It's used in every method. The model with no outer waters uses the form from which that cluster was begun, which needn't be its own lowest. Except under its clusters, a species is described below as it is with no outer waters.", "outer_waters": "The learned potential searched about 250 arrangements of the outer waters on that form, and B3LYP-D4 relaxed the whole of the likeliest cluster in which the solute keeps its protons and ligands. Its vibrations are from one-sided differences of DFT's forces, less the potential's estimate of their anharmonic error. A solute X has the chemical potential of X(H₂O)₁₂, less that of (H₂O)₁₂ at a twelfth of the liquid's concentration. One minimum so stands for the liquid's many arrangements. Bound waters may come off as it relaxes, which leaves more than 12 outer ones, and those further ones are subtracted at water's own chemical potential. The solute's conformation isn't searched again among the waters, so it may keep an inner hydrogen bond that they would really open. A free ligand, or an ion with only water's ligands, usually has the mean of two or three independent searches. Any CCSD(T) value with outer waters is ωB97M-V's, plus what CCSD(T) changes in the reaction without them, in which each proton is for this counted as H₃O⁺ less H₂O. There is none if a species has another form among the waters.", "free_energies": "All methods share the terms for nuclear motion: a rigid rotor with B3LYP-D4's unscaled harmonic vibrations, from differences of its forces, with Grimme's free-rotor entropy for modes under about 100 cm⁻¹. Small imaginary wavenumbers, which waters' nearly free turns often give, count as real. The terms include the spin's multiplicity and the symmetry number, which for a complex and its clusters is that of its donors on the nearest ideal polyhedron, halved if it's chiral and its ligand isn't. A linear complex has the whole molecule's, if that is larger. Other forms, conformers and orbital degeneracy aren't counted. Solutes are at 1 mol/L, and water is the pure liquid.", "energies": "Final energies are single points by PySCF, in the def2-TZVPD basis with density fitting, in SMD's continuum of water at 25 °C, with SMD18's radii for Br and I and at least 2 Å for each metal. Elements past Kr have def2's scalar-relativistic core potentials, and there is no other relativity, no spin–orbit coupling and no counterpoise correction. The second continuum is C-PCM, with 1.2 times the van der Waals radii (1.32 Å for H, and at least 2.4 Å for metals) and no surface tensions. The values in a vacuum are on the same structures. There most ions with two or more negative charges don't bind their last electrons, which only the basis holds in. CCSD(T) is a composite estimate of its basis limit in a vacuum, with ωB97M-V's solvation energy added: Hartree–Fock in quadruple zeta, MP2's correlation extrapolated from triple and quadruple zeta (both by PySCF), and Psi4's DLPNO-CCSD(T) less its local MP2 in triple zeta, with its normal cut-offs, but for a tight one on pairs and looser ones on triples. The bases are jun-cc-pV(n+d)Z for H, B to F and Al to Cl, cc-pwCVnZ for the d block, and aug-cc-pwCVnZ less its highest diffuse shell for the heavier p block, with core potentials from Cu on. The d block's outer cores and the heavier p block's d shells are correlated, and other cores are frozen. On 14 small reactions of ours, the local approximation was 0.014 eV (0.6% of their mean size) from canonical CCSD(T) on average, and at most 0.04 eV (3%), and bound every complex a little too weakly.", "water": "With outer waters, a water molecule's chemical potential is the step from (H₂O)₁₂ to (H₂O)₁₃, by the means of about 16 searches of each. Without them, it's that of one molecule in the continuum, at 55.34 mol/L.", "properties": "Charges, spins and Wiberg's bond orders are of ωB97M-V's orbitals in SMD, in intrinsic atomic orbitals that are built on the free atoms' Hartree–Fock orbitals. The frontier levels are that calculation's too, where the lowest empty one is often a diffuse state, and the dipole is about the centre of mass.", "tests": "Of 464 species that were searched again with twice the starts, 13 came out over 14 kJ/mol lower with outer waters, which is 2.5 powers of ten in a constant, and 13 as much higher. The largest fall was 25 kJ/mol. Of 925 searches of outer waters on ions that had several, 1 ended over 25 kJ/mol above their middle one, or the lower of two. Such a stray is left out, but wouldn't be noticed in a complex with a ligand, which nearly always has only one. In 189 reactions with no outer waters, ωB97M-V/def2-QZVPPD was 2.9 kJ/mol from the main method on average (4.2% of their free energies' mean size). In 189 reactions with no outer waters, ωB97M-V by Psi4 was 0.9 kJ/mol from the main method on average (1.3% of their free energies' mean size).", "runs": "The runs below include those on rival forms, whose warnings needn't apply to the forms that are used."}, "results": [{"model": "with 12 outer waters", "equation": "[CuI(H₂O)₃] + I⁻ ⇌ [CuI₂(H₂O)₂]⁻ + H₂O", "known_error": "Against 553 binding constants that were measured, or follow from measured constants, ωB97M-V's values with 12 outer waters were 2.5 powers of ten off on average (50% of their mean size), with a mean error of +1.8. The other methods' average misses were: PBE0-D3(BJ) 3.3, r²SCAN-D4 2.9, CCSD(T) 2.5 (on 131). Between like-charged cases that differ only in the ion or the ligand, the 2741 changes were off by 67% of their measured mean size, and 92% of the 1754 of a power of ten or more had the right sign. Within one oxidation state, the 2708 changes were off by 67% of their measured mean size, and 92% of the 1736 of a power of ten or more had the right sign. The check of ωB97M-V, whose marks were 2 powers of ten, 50% and 85%, was missed. For the 270 with a ligand that we class, like this one, as binding by one donor, the mean error was +0.3, with a standard deviation of 1.9. For the 16 with this case's charges, the mean error was −0.1, with a standard deviation of 2.0. For the 5 with this ion, the mean error was −1.1, with a standard deviation of 1.3. For the 4 with this ligand, the mean error was −0.8.", "scatter": "Independent searches of one solute's outer waters scatter by about 6 kJ/mol, which here is a standard deviation of about 1.5 in the value.", "log₁₀ K of binding": {"ωB97M-V": 1.9, "PBE0-D3(BJ)": 2.3, "r²SCAN-D4": 2.4}, "agreement": "The 3 methods agree in sign, and span 0.5, or 26% of ωB97M-V's value. They share the structures and the model of the water, whose errors aren't in that spread."}, {"model": "with no outer waters", "equation": "[CuI(H₂O)₃] + I⁻ ⇌ [CuI₂(H₂O)]⁻ + 2 H₂O", "known_error": "Against 553 binding constants that were measured, or follow from measured constants, ωB97M-V's values with no outer waters were 9.3 powers of ten off on average (185% of their mean size), with a mean error of +9.3. The other methods' average misses were: PBE0-D3(BJ) 10.0, r²SCAN-D4 10.1, LC-ωPBE-D3(BJ) 10.4, CCSD(T) 9.1 (on 188). Between like-charged cases that differ only in the ion or the ligand, the 2741 changes were off by 121% of their measured mean size, and 93% of the 1754 of a power of ten or more had the right sign. Within one oxidation state, the 2708 changes were off by 120% of their measured mean size, and 93% of the 1736 of a power of ten or more had the right sign. The check of ωB97M-V, whose marks were 2 powers of ten, 50% and 85%, was missed. For the 270 with a ligand that we class, like this one, as binding by one donor, the mean error was +6.9, with a standard deviation of 5.1. For the 16 with this case's charges, the mean error was +8.7, with a standard deviation of 4.2. For the 5 with this ion, the mean error was +1.9, with a standard deviation of 2.8. For the 4 with this ligand, the mean error was +4.8.", "log₁₀ K of binding": {"ωB97M-V": 8.2, "PBE0-D3(BJ)": 9.4, "r²SCAN-D4": 8.4, "LC-ωPBE-D3(BJ)": 9.5, "CCSD(T)": 9.9}, "agreement": "The 5 methods agree in sign, and span 1.7, or 21% of ωB97M-V's value. They share the structures and the model of the water, whose errors aren't in that spread.", "in_another_continuum": {"ωB97M-V in C-PCM": 6.0}}], "free_energy's_parts_kJ_per_mol": {"ωB97M-V energy in a vacuum": -91.8, "ωB97M-V SMD solvation": 69.8, "B3LYP-D4 nuclear motion, with spin and symmetry": -24.7, "total with no outer waters": -46.7, "ωB97M-V change to the model with outer waters": 35.6, "total with 12 outer waters": -11.1}, "species": [{"species": "[CuI(H₂O)₃]", "spin": "singlet", "coordination_number": 4, "shape": "distorted tetrahedral", "bonds_to_the_centre": [{"donor": "I", "B3LYP-D4_lengths_Å": [2.528], "ωB97M-V_bond_orders": [0.37]}, {"donor": "H₂O", "B3LYP-D4_lengths_Å": [2.218, 2.221, 2.229], "ωB97M-V_bond_orders": [0.08, 0.08, 0.08]}], "ωB97M-V_charges_e": {"Cu": 0.62, "I": -0.77, "H₂O, on average": 0.05}, "most_positive_proton": {"on": "O", "ωB97M-V_charge_e": 0.425, "B3LYP-D4_bond_length_Å": 0.97}, "ωB97M-V_levels_eV": {"highest filled": -8.079, "lowest empty": 0.544}, "ωB97M-V_dipole_D": 11.09, "ωB97M-V_SMD_solvation_energy_kJ_per_mol": -114.0, "CCSD_T1_diagnostic": 0.0127, "B3LYP-D4_zero_point_energy_kJ_per_mol": 186.1, "symmetry_number": 3, "searched": {"relaxations by the learned potential": 132, "constitutions ranked by DFT": 4, "forms that DFT began to relax": 6}, "other_forms": [{"form": "[CuI(H₂O)₂]", "spin": "singlet", "shape": "trigonal planar", "donors": {"I": 1, "H₂O": 2}, "free_energy_above_it_with_no_outer_waters_kJ_per_mol": {"ωB97M-V": -7.5, "PBE0-D3(BJ)": -8.8, "r²SCAN-D4": -5.1, "LC-ωPBE-D3(BJ)": -9.8}}, {"form": "[CuI(H₂O)]", "spin": "singlet", "shape": "linear", "donors": {"I": 1, "H₂O": 1}, "free_energy_above_it_with_no_outer_waters_kJ_per_mol": {"ωB97M-V": -9.9, "PBE0-D3(BJ)": -12.6, "r²SCAN-D4": -4.9, "LC-ωPBE-D3(BJ)": -14.0}}], "forms_compared_with_outer_waters": {"about": "Each is from its own search, and as DFT left it. Their free energies are by ωB97M-V and the learned potential's vibrations, and are unsure by about 10 kJ/mol. ", "forms": [{"form": "[CuI(H₂O)₃]", "spin": "singlet", "shape": "tetrahedral", "donors": {"I": 1, "H₂O": 3}, "free_energy_kJ_per_mol": 0}, {"form": "[CuI(H₂O)₂]", "spin": "singlet", "shape": "trigonal planar", "donors": {"I": 1, "H₂O": 2}, "free_energy_kJ_per_mol": 7}]}, "its_clusters_with_outer_waters": [{"hydrogen_bonds_given_to_the_outer_waters": 6, "hydrogen_bonds_taken_from_them": 6, "ωB97M-V_charge_on_them_e": 0.1, "B3LYP-D4_bonds_to_the_centre_Å": {"I": [2.574], "H₂O": [2.167, 2.207, 2.228]}, "ωB97M-V_chemical_potential_less_that_with_no_outer_waters_kJ_per_mol": 1.9}]}, {"species": "I⁻", "spin": "singlet", "ωB97M-V_most_negative_donor's_charge_e": -1.0, "ωB97M-V_levels_eV": {"highest filled": -8.031, "lowest empty": 1.075}, "ωB97M-V_dipole_D": 0.0, "ωB97M-V_SMD_solvation_energy_kJ_per_mol": -234.9, "CCSD_T1_diagnostic": 0.0065, "B3LYP-D4_zero_point_energy_kJ_per_mol": 0.0, "symmetry_number": 1, "its_clusters_with_outer_waters": [{"hydrogen_bonds_given_to_the_outer_waters": 0, "hydrogen_bonds_taken_from_them": 4, "ωB97M-V_charge_on_them_e": -0.2, "ωB97M-V_chemical_potential_less_that_with_no_outer_waters_kJ_per_mol": -5.4}, {"hydrogen_bonds_given_to_the_outer_waters": 0, "hydrogen_bonds_taken_from_them": 5, "ωB97M-V_charge_on_them_e": -0.24, "ωB97M-V_chemical_potential_less_that_with_no_outer_waters_kJ_per_mol": -13.8}, {"hydrogen_bonds_given_to_the_outer_waters": 0, "hydrogen_bonds_taken_from_them": 4, "ωB97M-V_charge_on_them_e": -0.22, "ωB97M-V_chemical_potential_less_that_with_no_outer_waters_kJ_per_mol": -7.8}]}, {"species": "[CuI₂(H₂O)]⁻", "spin": "singlet", "coordination_number": 3, "shape": "distorted trigonal planar", "bonds_to_the_centre": [{"donor": "I", "B3LYP-D4_lengths_Å": [2.537, 2.538], "ωB97M-V_bond_orders": [0.33, 0.33]}, {"donor": "H₂O", "B3LYP-D4_lengths_Å": [2.276], "ωB97M-V_bond_orders": [0.06]}], "ωB97M-V_charges_e": {"Cu": 0.52, "I, on average": -0.78, "H₂O": 0.03}, "most_positive_proton": {"on": "O", "ωB97M-V_charge_e": 0.421, "B3LYP-D4_bond_length_Å": 0.971}, "ωB97M-V_levels_eV": {"highest filled": -8.089, "lowest empty": 0.728}, "ωB97M-V_dipole_D": 5.81, "ωB97M-V_SMD_solvation_energy_kJ_per_mol": -217.6, "CCSD_T1_diagnostic": 0.0125, "B3LYP-D4_zero_point_energy_kJ_per_mol": 64.1, "symmetry_number": 2, "searched": {"relaxations by the learned potential": 132, "constitutions ranked by DFT": 5, "forms that DFT began to relax": 6}, "other_forms": [{"form": "[CuI₂]⁻", "spin": "singlet", "shape": "linear", "donors": {"I": 2}, "free_energy_above_it_with_no_outer_waters_kJ_per_mol": {"ωB97M-V": -9.8, "PBE0-D3(BJ)": -11.9, "r²SCAN-D4": -8.0, "LC-ωPBE-D3(BJ)": -11.3}}, {"form": "[CuI₂(H₂O)₂]⁻", "spin": "singlet", "shape": "tetrahedral", "donors": {"I": 2, "H₂O": 2}, "free_energy_above_it_with_no_outer_waters_kJ_per_mol": {"ωB97M-V": 13.5, "PBE0-D3(BJ)": 15.5, "r²SCAN-D4": 12.1, "LC-ωPBE-D3(BJ)": 15.8}}], "B3LYP-D4_harmonic_wavenumbers_cm⁻¹": "42 54 66 120 148 177 222 309 419 1570 3754 3835", "B3LYP-D4_atoms_Å": "Cu 0.000 0.000 0.000; I 0.267 -2.256 -1.130; I -1.403 1.616 1.364; O 1.941 1.110 -0.426; H 2.687 0.493 -0.496; H 2.180 1.707 0.301", "forms_compared_with_outer_waters": {"about": "Each is from its own search, and as DFT left it. Their free energies are by ωB97M-V and the learned potential's vibrations, and are unsure by about 10 kJ/mol. ", "forms": [{"form": "[CuI₂(H₂O)₂]⁻", "spin": "singlet", "shape": "tetrahedral", "donors": {"I": 2, "H₂O": 2}, "free_energy_kJ_per_mol": 0}, {"form": "[CuI₂(H₂O)]⁻", "spin": "singlet", "shape": "trigonal planar", "donors": {"I": 2, "H₂O": 1}, "free_energy_kJ_per_mol": 1}, {"form": "[CuI₂]⁻", "spin": "singlet", "shape": "linear", "donors": {"I": 2}, "free_energy_kJ_per_mol": 8}]}, "its_clusters_with_outer_waters": [{"its_form_in_this_cluster": {"form": "[CuI₂(H₂O)₂]⁻", "spin": "singlet", "shape": "tetrahedral", "donors": {"I": 2, "H₂O": 2}}, "hydrogen_bonds_given_to_the_outer_waters": 4, "hydrogen_bonds_taken_from_them": 7, "ωB97M-V_charge_on_them_e": -0.08, "B3LYP-D4_bonds_to_the_centre_Å": {"I": [2.64, 2.657], "H₂O": [2.202, 2.237]}, "ωB97M-V_chemical_potential_less_that_with_no_outer_waters_kJ_per_mol": 10.4}], "the_first_cluster's_B3LYP-D4_atoms_Å": "Cu 0.000 0.000 0.000; I 0.171 -2.622 0.258; I -0.839 1.694 1.867; O 1.732 1.001 -0.921; H 2.465 0.413 -1.239; H 2.127 1.613 -0.255; O -1.274 0.291 -1.815; H -1.715 1.168 -1.745; H -1.959 -0.414 -1.885; O 1.675 -2.268 -3.003; H 1.145 -1.522 -3.386; H 1.253 -2.436 -2.136; O 1.959 4.914 -0.957; H 2.781 5.217 -1.372; H 1.541 4.310 -1.620; O 0.697 3.024 -2.461; H 1.073 2.235 -2.000; H 0.725 2.801 -3.423; O 0.391 -4.186 -4.533; H 0.191 -4.948 -3.968; H 0.934 -3.583 -3.968; O 0.669 2.158 -5.088; H 1.547 2.136 -5.499; H 0.479 1.220 -4.835; O 3.711 -1.964 0.725; H 2.767 -2.220 0.722; H 4.190 -2.806 0.784; O 0.085 -0.309 -4.072; H -0.381 -0.009 -3.248; H -0.555 -0.931 -4.485; O 3.671 -0.720 -1.770; H 3.073 -1.307 -2.285; H 3.795 -1.194 -0.916; O -1.658 -2.392 -4.716; H -2.241 -2.558 -5.472; H -0.991 -3.127 -4.716; O -2.675 -2.044 -2.142; H -2.356 -2.228 -3.057; H -2.048 -2.511 -1.562; O 2.441 2.922 0.920; H 1.591 2.803 1.385; H 2.290 3.688 0.314; O -1.855 2.962 -1.429; H -0.952 3.076 -1.819; H -1.688 2.872 -0.472"}], "run_times": ["a search by a learned potential (OrbMol-v2, with a cheap continuum), with single points and forces by B3LYP-D4 in C-PCM water in PySCF, 2 runs (9 to 11 atoms): 82 to 86 s each on 8 vCPUs (AMD EPYC).", "relaxation of the likeliest forms by B3LYP-D4 in C-PCM water, in PySCF, 2 runs (3 to 11 atoms): 17 to 188 s each on 4 vCPUs (AMD EPYC).", "a search by a learned potential (OrbMol-v2, with a cheap continuum), with single points by B3LYP-D4 in C-PCM water in PySCF (3 atoms): 18 s on 8 vCPUs (AMD EPYC).", "vibrations by B3LYP-D4 in C-PCM water, in PySCF, 7 runs (3 to 11 atoms): 5 to 315 s each on 4 vCPUs (AMD EPYC, Intel Xeon).", "def2-TZVPD single points in PySCF, in four functionals in SMD water, and in ωB97M-V also in C-PCM and a vacuum, 9 runs (1 to 11 atoms): 9 to 239 s each on 4 vCPUs (AMD EPYC, Intel Xeon).", "a search of outer waters by a learned potential (OrbMol-v2, with a cheap continuum), 9 runs (37 to 47 atoms): 379 to 800 s each on 32 vCPUs (AMD EPYC, Intel Xeon).", "relaxation with outer waters by B3LYP-D4 in C-PCM water, in PySCF, 9 runs (37 to 47 atoms): 264 to 1,094 s each on 16 vCPUs (AMD EPYC, Intel Xeon).", "def2-TZVPD single points in PySCF, in three functionals in SMD water, 6 runs (39 to 47 atoms): 603 to 1,122 s each on 16 vCPUs (AMD EPYC, Intel Xeon).", "vibrations with outer waters by B3LYP-D4 in C-PCM water, in PySCF, 7 runs (37 to 47 atoms): 628 to 2,905 s each on 32 vCPUs (AMD EPYC, Intel Xeon).", "single point by B3LYP-D4 in C-PCM water, in PySCF (1 atoms): 11 s on 4 vCPUs (Intel Xeon).", "def2-TZVPD single points in PySCF, in three functionals in SMD water, 3 runs (37 atoms): 615 to 781 s each on 8 vCPUs (AMD EPYC).", "relaxation of the likeliest forms by B3LYP-D4 in C-PCM water, in PySCF (9 atoms): 261 s on 8 vCPUs (AMD EPYC).", "a search for forms with more bound waters by a learned potential (OrbMol-v2, with a cheap continuum), with single points by B3LYP-D4 in C-PCM water in PySCF (9 atoms): 24 s on 8 vCPUs (Intel Xeon)."]}